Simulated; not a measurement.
{"formula": "Cs2AgBiBr6", "space_group": "Fm-3m", "property": "the elastic constants, and the bulk, shear and Young's moduli", "method": {"name": "small strains, starting from the crystal as relaxed in vdW-DF2", "program": "VASP 6.6.1", "run_in": "vdW-DF2", "as_run": ["VASP strained the relaxed crystal, in vdW-DF2."], "in_general": "The cell is strained slightly along each independent direction, its atoms are relaxed, and the elastic constants are read from the stresses, in the ground state's own method and magnetic order. The moduli are Hill's means for a dense polycrystal at 0 K. They say how a perfect crystal gives at first, and nothing of when it yields or breaks. Our DFT code, VASP or ABINIT gives the forces and stresses, and our own scripts fit the constants to them. Outside our DFT code they also relax the atoms, and they correct VASP's stress for its cutoff."}, "notes": ["VASP strained the relaxed crystal, in vdW-DF2."], "values": {"bulk_modulus_in_GPa": 21, "shear_modulus_in_GPa": 8, "Young's_modulus_in_GPa": 21}, "structure": {"cell": {"a": 11.686}, "sites": [["Cs", "8c", 0.25, 0.25, 0.25], ["Ag", "4a", 0, 0, 0], ["Bi", "4b", 0.5, 0.5, 0.5], ["Br", "24e", 0.2488, 0, 0]], "relaxed_in": "vdW-DF2", "starting_structure": "a calculated one from the Materials Project"}, "notes_on_the_results": {"notes": ["Elastic constants in GPa (atoms relaxed under strains of about 1%): C₁₁ = 35.1, C₁₂ = 13.7, C₄₄ = 6.2.", "A polycrystal, by Hill's mean: bulk modulus 20.9 GPa, shear modulus 7.7 GPa, Young's modulus 20.7 GPa, Poisson's ratio 0.33."]}, "run_times": {"this_calculation": ["The learned potential PET-OMat, finite-difference Hessian to precondition DFT's relaxation, 3 runs (10 atoms): 9 to 10 s each on 4 vCPUs (AMD EPYC), summing to 28 s.", "VASP, vdW-DF2 relaxation in a fixed cell for the elastic constants, 3 runs (10 atoms, 4×4×4 k-mesh): from 81 s (2 steps) to 6.7 min (3 steps) on 16 vCPUs, summing to 12 min.", "Together these used 3.2 vCPU-hours."]}}